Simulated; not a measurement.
{"material": "amorphous Ti₆₈Bi₃₂ oxide", "nominal_atomic_percent": {"Bi": 11.27, "O": 64.79, "Ti": 23.94}, "how_its_cells_were_made": "The learned potential PET-MAD-S 1.6 cooled 6 melts of about 100 atoms (starting temperature 3400 to 3700 K) at 75 to 82 K/ps, with its pressure corrected to DFT's, to 45% of their starting temperature, and then to 300 K in a few ps. VASP, in r²SCAN+rVV10 without spin, then relaxed each glass's atoms and volume at 0 K. Springs kept the hot anions from pairing. So fast a quench leaves more disorder than a real glass has, and the composition may really crystallise or unmix.", "cell": "Number 2 of 5. One cell's values scatter about the glass's.", "atoms_in_the_cell": {"Bi": 12, "O": 66, "Ti": 24}, "structure": {"method": "A learned potential's quench, last relaxed in r²SCAN+rVV10 by our DFT code.", "cubic_cell_side_angstrom": 11.07, "positions_angstrom": {"Bi": [[1.87, 10.96, 7.0], [2.52, 4.02, 1.8], [3.46, 1.83, 4.26], [7.26, 5.41, 2.06], [6.36, 4.16, 9.7], [8.33, 8.99, 1.35], [10.41, 6.86, 10.38], [9.57, 0.3, 6.15], [0.3, 10.47, 9.96], [5.7, 9.58, 6.27], [4.56, 1.01, 0.73], [1.19, 4.42, 6.45]], "O": [[1.79, 2.34, 0.66], [7.55, 3.87, 0.44], [6.62, 5.48, 7.43], [7.38, 3.14, 2.83], [6.77, 1.26, 0.08], [1.75, 6.85, 9.22], [4.34, 2.37, 2.4], [4.45, 5.73, 8.96], [0.32, 3.03, 9.22], [10.1, 9.74, 4.27], [1.45, 8.89, 6.13], [4.46, 0.96, 7.1], [6.3, 8.78, 0.57], [5.81, 5.48, 3.95], [3.06, 3.17, 8.29], [7.64, 1.6, 5.02], [8.85, 1.43, 9.33], [4.33, 8.06, 10.25], [11.02, 0.1, 7.87], [2.92, 6.75, 0.92], [10.02, 8.82, 9.5], [10.09, 2.38, 3.79], [8.21, 7.84, 3.13], [5.27, 10.87, 9.48], [7.97, 0.59, 2.4], [5.41, 5.96, 0.72], [0.68, 0.52, 5.26], [2.56, 1.02, 9.46], [2.79, 10.99, 3.63], [5.12, 7.84, 2.84], [8.69, 7.09, 0.51], [8.87, 6.77, 8.62], [5.42, 0.55, 4.98], [8.4, 4.11, 8.7], [10.65, 7.21, 4.41], [7.28, 0.36, 7.35], [10.39, 4.87, 7.23], [4.39, 5.7, 6.12], [5.97, 7.5, 5.81], [8.62, 6.79, 5.88], [5.46, 10.69, 2.64], [6.44, 8.12, 8.39], [4.49, 2.67, 10.47], [1.58, 6.49, 6.6], [0.29, 4.17, 1.93], [9.76, 2.14, 0.97], [7.38, 9.77, 4.72], [1.71, 2.59, 3.29], [7.92, 4.24, 5.71], [9.77, 2.38, 6.76], [6.14, 2.28, 8.46], [2.88, 6.76, 4.1], [3.33, 9.15, 1.53], [9.12, 4.93, 3.42], [4.16, 8.96, 4.86], [2.41, 4.59, 10.58], [7.67, 9.93, 9.64], [3.87, 8.14, 7.5], [0.69, 8.71, 0.29], [8.89, 9.13, 6.82], [0.36, 6.74, 1.9], [0.3, 0.32, 2.28], [1.44, 8.78, 3.37], [0.93, 5.1, 4.46], [1.73, 9.48, 8.74], [5.4, 3.17, 5.75]], "Ti": [[5.76, 9.16, 9.84], [0.69, 10.49, 3.76], [8.67, 5.51, 7.14], [9.0, 8.24, 4.74], [1.66, 8.03, 1.61], [5.16, 6.67, 7.52], [1.34, 7.42, 4.89], [6.92, 0.2, 3.81], [3.14, 6.2, 10.15], [4.67, 7.02, 4.49], [9.69, 2.86, 8.46], [6.14, 1.6, 6.47], [10.81, 5.5, 3.15], [1.95, 2.83, 9.92], [2.12, 7.95, 7.74], [8.0, 2.15, 1.24], [4.75, 7.59, 1.03], [4.12, 1.8, 8.72], [8.43, 8.56, 8.41], [6.08, 4.79, 5.65], [8.53, 3.18, 4.26], [0.07, 2.2, 2.28], [4.05, 9.68, 3.14], [7.21, 0.67, 9.26]]}}, "density": {"method": "The volume that VASP's r²SCAN+rVV10 gave after the learned potential's quench.", "known_error": "It was 4% from the measured density (root mean square) in 45 oxide glasses and dense films.", "g_per_cm3": 5.77}, "thermal_conductivity": {"method": "Calculated by the harmonic theory of Allen and Feldman, in r²SCAN+rVV10 without spin, by our plane-wave PAW DFT code. That relaxed the cell's atoms again at its volume, to 0.003 eV/Å, and found its force constants by perturbation theory, at 500 eV and Γ. They were interpolated to 4×4×4 wavevectors, with the long-ranged forces of the Born charges. A mode's diffusivity sums its couplings to the others by the heat flux, and we gave that sum's delta function a Gaussian's standard deviation of 1.1 meV, which is four spacings of the lower half of the modes. The modes have Bose–Einstein statistics, and the structure is frozen at every temperature. Anharmonicity, the long free paths of sound waves, any electrons' heat and a film's interfaces are left out.", "known_error": "It usually reads low, and it failed its check on films. For about 55 bulk oxide glasses at room temperature, it gave a median 0.8 of the measured value, and 0.65 to 1.1 for eight in ten. About a quarter of those were measured as diffusivities, which we multiplied by our own heat capacities. For 19 oxide and nitride films the median was 0.8 too, but that range was 0.5 to 1.6, and it predicted the changes between one laboratory's films no better than assuming none. In–Zn and In–Ga–Zn oxides read 0.45 to 0.75, and no oxide of Hf or Zr could be checked. Other temperatures are nearly unchecked, and the cold values can be much lower still, as Si₃N₄'s was at 100 K.", "at_300_k_w_per_m_k": 0.826, "along_x_y_and_z_at_300_k_w_per_m_k": [0.841, 0.788, 0.848], "by_temperature_w_per_m_k": {"100 K": 0.373, "150 K": 0.542, "200 K": 0.668, "250 K": 0.76, "300 K": 0.826, "400 K": 0.909, "500 K": 0.956, "600 K": 0.984}}, "dielectric_response": {"method": "Perturbation theory in r²SCAN+rVV10 by our DFT code, on a shifted 2×2×2 mesh, with the ions' part from the harmonic modes at Γ. One soft mode can dominate that part in a cell.", "known_error": "These weren't themselves checked against measurements. In 356 oxide cells both constants were a median 2% above those of a method in VASP, whose static constant erred by about 25% against measured oxides. That one was 1.6 to 1.8 times too high for five of nine films with much La or Zr, and only 0.4 to 0.6 of the four highest measured constants, those of Nb₂O₅, SrTa₂O₆, LaLuO₃ and a bismuth borate.", "electronic_dielectric_constant": 5.35, "static_dielectric_constant": 32.5, "mean_born_charges_e": {"Bi": 4.36, "O": -2.66, "Ti": 5.14}}, "notes_on_the_results": {"remarks": ["One melt gave no relaxation. The relaxation stalled."]}, "run_times": ["r²SCAN+rVV10 relaxation, perturbation theory with a field and Allen–Feldman sums in our DFT code (102 atoms): 664 s on 16 vCPUs (AMD EPYC)."]}